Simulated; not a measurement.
{"formula": "OsSe2", "space_group": "Pa-3", "property": "relaxed structure and ground state", "method": {"name": "PBE0", "program": "dft", "in_general": "The crystal is relaxed with density functional theory in a plane-wave PAW code, using PBE0, a hybrid functional with a quarter of exact exchange, with spin. DFT starts from a learned potential's guess (PET-MAD or PET-OMat) where that lies near the starting structure, and from the starting structure too where the guess goes far. A few collinear magnetic orders are tried wherever a moment survives, and the relaxation keeps the starting symmetry unless such an order lowers it. All this is at 0 K, for perfectly ordered crystals, without zero-point energy, spin–orbit coupling, a Hubbard U or long-range dispersion forces. Here r²SCAN relaxes each crystal first and searches its magnetic orders. PBE0 then relaxes it again on a coarser k-mesh, and its energy is corrected to the usual mesh by the change that r²SCAN shows between the two. In HSE06, where we tested it, that leaves an error of about 2 meV per atom in an insulator, and up to 20 in a metal. Where both functionals give a crystal no moments and a gap of over 0.15 eV, and r²SCAN shows that the coarser mesh displaces its structure, that is corrected in the same way.", "caveats": ["Here k is in the reciprocal axes of the conventional cell. PBE0 is meant for wide gaps. In our tests, those that it put under 5 eV were 0.5 eV too wide on average, though ZnO's and AgCl's were a little too narrow."]}, "structure": {"cell": {"a": 5.941}, "sites": [["Os", "4a", 0, 0, 0], ["Se", "8c", 0.3808, 0.3808, 0.3808]], "relaxed_in": "PBE0", "starting_structure": "a measured one from the Crystallography Open Database", "before_relaxation": {"space_group": "Pa-3", "cell": {"a": 5.946}, "sites": [["Os", "4a", 0, 0, 0], ["Se", "8c", 0.382, 0.382, 0.382]]}}, "values": {"volume_Å3_per_atom": 17.47, "density_g_per_cm3": 11.03, "formation_energy_eV_per_atom": -0.365, "band_gap_eV": 1.43, "least_direct_gap_eV": 1.6, "magnetic_order": "none"}, "measured": ["Measured at an unlisted temperature: a = 5.946 Å (Stassen and Heyding, Canadian Journal of Chemistry, 1968; COD 9012407). The relaxed volume is 0.2% smaller. In the measured cell, the relaxed fractional coordinates put every atom within 0.02 Å of its measured place."], "notes_on_the_results": {"notes": ["Relaxed OsSe₂: space group Pa-3, 12 atoms in the primitive cell, 17.47 Å³ per atom, 11.03 g/cm³", "Neighbours: Os has 6 Se at 2.47 Å [OsSe₆ octahedron, angles 85 to 95°]. Se has 1 Se at 2.45 Å and 3 Os at 2.47 Å.", "Formation energy: −0.365 eV per atom, from hcp Os (space group P6_3/mmc) and trigonal Se (space group P3_121).", "Magnetism: no moments. No lower state with moments came from a search in r²SCAN, or from a start with high spins in PBE0.", "r²SCAN had relaxed the crystal to 17.78 Å³ per atom.", "Band gap (PBE0): 1.43 eV, indirect, from a point near k = (0.4, 0, 0) to Γ. The least direct gap is 1.60 eV, at Γ. On this structure r²SCAN's gap is 0.19 eV, and its least direct gap is 0.50 eV. Here k is in the reciprocal axes of the conventional cell. PBE0 is meant for wide gaps. In our tests, those that it put under 5 eV were 0.5 eV too wide on average, though ZnO's and AgCl's were a little too narrow."]}, "run_times": {"this_calculation": ["r²SCAN single point, 7 runs (12 atoms): from 5 s (54 k-points) to 25 s (250 k-points, spin-polarised, light settings) on 4 vCPUs, summing to 81 s.", "r²SCAN relaxation (12 atoms, 250 k-points, 5 steps): 14 s on 4 vCPUs (AMD EPYC 9R14).", "r²SCAN+U single point, 2 runs (12 atoms): 7 s (54 k-points, spin-polarised) and 11 s (250 k-points) on 4 vCPUs (AMD EPYC).", "PBE0 single point, 3 runs (12 atoms): from 33 s (5×5×5 k-mesh) to 52 s (54 k-points, spin-polarised) on 16 vCPUs (AMD EPYC), summing to 2.0 min.", "PBE0 single point, 2 runs (12 atoms, 54 k-points): 66 s and 2.5 min (spin-polarised) on 16 vCPUs (Intel Xeon).", "PBEsol+U single point (12 atoms, 3×3×3 k-mesh, spin-polarised): 6 s on 4 vCPUs (AMD EPYC).", "PBE0 relaxation (12 atoms, 54 k-points, 5 steps): 57 s on 16 vCPUs (AMD EPYC).", "r²SCAN single point with band energies, 2 runs (12 atoms, 108 k-points): 7 s (bands at 15 k-points) and 12 s (bands at 65 k-points) on 4 vCPUs (AMD EPYC).", "Together these used 1.9 vCPU-hours."]}}